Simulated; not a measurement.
{"formula": "Ta2PdSe4S2", "space_group": "C2/m", "property": "band gap", "method": {"name": "HSE06, without phonons or spin–orbit coupling, but for the values that name the coupling", "program": "dft", "known_error": "In our tests HSE06 closed several narrow gaps, of up to 0.3 eV, and an optical one of 0.75 eV. A zero can also be false where the real crystal has a lower symmetry."}, "notes": ["The calculation keeps the crystal's symmetry, so it could miss a gap that needs orbitals or charges to order, or atoms to pair."], "structure": {"cell": {"a": 12.493, "b": 3.362, "c": 10.347, "beta": 116.74}, "sites": [["Pd", "2a", 0, 0, 0], ["Ta", "4i", 0.3139, 0, 0.7001], ["Se", "4i", 0.0098, 0, 0.2428], ["Se", "4i", 0.2194, 0, 0.1288], ["S", "4i", 0.3328, 0, 0.4599]], "relaxed_in": "r²SCAN+rVV10", "starting_structure": "a calculated one from the Open Quantum Materials Database"}, "values": {"band_gap_eV": 0.0, "band_gap_with_spin_orbit_eV": 0.0}, "ground_state": {"method": "r²SCAN+rVV10", "program": "dft", "energy_above_hull_meV_per_atom": 0, "band_gap_eV": 0.0, "band_gap_with_spin_orbit_eV": 0.0, "magnetic_order": "none"}, "notes_on_the_results": {"notes": ["The valence and conduction bands overlap, by at least 0.12 eV.", "When HSE06 is made self-consistent with spin–orbit coupling, any gap is still under 0.05 eV."]}, "run_times": {"this_property": ["HSE06 single point with band energies (9 atoms, 108 k-points, bands at 10 k-points): 40 s on 16 vCPUs (AMD EPYC).", "HSE06 single point (9 atoms, 108 k-points): 26 s on 16 vCPUs (AMD EPYC).", "HSE06+SOC single point with band energies (9 atoms, 108 k-points, bands at 3 k-points): 2.5 min on 32 vCPUs (AMD EPYC).", "Together these used 97 vCPU-minutes."]}}